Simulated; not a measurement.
{"film": "amorphous silicon oxycarbide with 9% C and no H", "guest": "Fe", "method": "Plane-wave PAW DFT in our DFT code, at Γ, in fixed periodic cells with one added atom of the guest. Many starts were proposed by a learned potential, and r²SCAN found every structure here, with a cutoff of 330 eV, coarse grids and a held total spin. Energies are single points at those structures, with a free spin and the program's search for lower electronic states, in r²SCAN, r²SCAN+rVV10 and PBEsol at 570 eV, and in HSE06 and DD-PBE0 at 510 eV. (The cutoffs are smooth, and the program's warnings quote their upper ends, 10% higher.) Another method may prefer another site, spin or path than r²SCAN's. DD-PBE0 is PBE0 with 1/ε∞ of exact exchange, here 0.39. A full shell with a wide gap was tested for a magnetic state only in r²SCAN. There is no spin–orbit coupling, and no thermal or zero-point term. A cell's highest filled and lowest empty Kohn–Sham levels are given where they lie at the guest, shifted for its images, which can put them outside the gap.", "cells": "The film is modelled by 5 periodic cells, with no surface, which were chosen from 12 for a low energy and a wide gap. Each was built from chosen groups, with no dangling bond, by Wooten, Winer and Weaire's bond switching on our own rough springs, at a chosen 2.3 g/cm³, so its chemistry is assumed, and a deposited film has more defects. The learned potential PET-MAD-S 1.6 then relaxed each, with or without a brief anneal, and kept whichever of 50 or more local disturbances lowered it, and r²SCAN+rVV10 relaxed it to zero stress. This record uses 3 of them.", "check_against_measurements": "We found no measured energy of solution or charge level to check these against. Ten ions' bonds in silica, two silicate glasses and As₂Se₃ were a mean of 3.7% from those in X-ray absorption, and mostly too long, which missed our mark of 3%. The measured ions have compensating charges nearby, which these lack, and six are in a glass of another composition.", "known_errors": "Cells scatter by a median 0.14 eV, and in 10 trials another seed's first search moved the stablest energy by a mean of 0.15 eV (each about 6% of a typical one), and at worst by 0.65 eV. In cells four times as large, 9 energies at charge +1 moved by a mean of 0.02 eV (about 1%), 16 at +2 by 0.10 eV (2%), and 10 at higher charges by 0.25 eV (5%), and at worst by 0.53 eV. About a tenth of charged sites have a potential that is centred away from the guest, and can be further off. VASP's r²SCAN, at the same structures, differed from 21 energies of solution by a mean of 0.04 eV (1.5%). A search twice as hard found a site over 0.1 eV lower for 16 of 81 charges, and ended that much higher for 3. Real films have rarer and deeper sites, and other defects, than a few small cells do, and their density may differ.", "film_alone": {"atoms_in_a_cell": {"Si": 42, "C": 10, "O": 64}, "density_g_per_cm3": 2.38, "r²SCAN_permittivity_at_Γ_as_a_median_of_three_cells": {"static": 4.67, "optical": 2.57}, "gap_at_Γ_eV": {"r²SCAN": 5.34, "r²SCAN+rVV10": 5.29, "PBEsol": 4.69, "HSE06": 6.15, "DD-PBE0": 8.11}}, "definitions": "An energy of solution is that of moving one atom from its own crystal (ferromagnetic bcc Fe, relaxed in each semilocal method on a dense mesh), or from the vacuum, to the lowest site found in a cell. Any electrons go to or from the middle of that method's gap. A real contact sets another Fermi level, and each eV higher adds the charge × 1 eV, so a negative energy needn't mean that the metal dissolves. A charge is the whole cell's, and needn't be the guest's oxidation state. Its images are corrected by Kumagai and Oba's scheme. Charges from −1 to +3 were tried. A learned potential relaxed over 100 starts in a cell, in its voids and its bonds, and at each charge r²SCAN relaxed the lowest few and some others. The guest replaces no atom, so a slow reaction with the film could end lower. A charge has values only if r²SCAN leaves no loose electron, hole or spin in the film in at least half of the cells, though the film's own bonds may take up or give a pair of electrons. A level under 0 or over the gap lies in a band. Two of the film's atoms count as bonded up to 0.33 Å over their covalent radii's sum, unless both are Si, Ge, B or P and they share two or more N, O or C neighbours. A bond is listed as broken or made only if their distance also changes by over 0.5 Å, and a metal's contacts with metals, Si or Ge aren't listed.", "stablest_charge_at_mid-gap": {"r²SCAN": "0", "r²SCAN+rVV10": "0", "PBEsol": "0", "HSE06": "0", "DD-PBE0": "0"}, "its_mean_energy_of_solution_eV": {"from_its_crystal": {"r²SCAN": 2.09, "r²SCAN+rVV10": 2.08, "PBEsol": 2.97}, "from_the_free_atom": {"r²SCAN": -2.53, "r²SCAN+rVV10": -2.8, "PBEsol": -2.68, "HSE06": -2.02, "DD-PBE0": -1.93}}, "references'_moments_μB": {"the_free_atom": 4.0, "an_atom_of_its_crystal": {"r²SCAN": 2.6, "r²SCAN+rVV10": 2.6, "PBEsol": 2.1}}, "mean_charge_levels_over_the_valence_edge_eV": {"r²SCAN": {"+2/+1": 1.75, "+1/0": 2.12, "0/−1": 4.14}, "r²SCAN+rVV10": {"+2/+1": 1.74, "+1/0": 2.13, "0/−1": 4.13}, "PBEsol": {"+2/+1": 1.33, "+1/0": 2.07, "0/−1": 3.57}, "HSE06": {"+2/0": 2.61, "0/−1": 4.98}, "DD-PBE0": {"+2/0": 3.74, "0/−1": 6.38}}, "methods_agree_on": {"the_stablest_charge": true, "the_sign_from_its_crystal": true, "the_sign_from_the_free_atom": true}, "by_charge": {"−1": {"mean_from_its_crystal_eV": {"r²SCAN": 3.56, "r²SCAN+rVV10": 3.57, "PBEsol": 4.2}, "mean_from_the_free_atom_eV": {"r²SCAN": -1.06, "r²SCAN+rVV10": -1.32, "PBEsol": -1.46, "HSE06": -0.12, "DD-PBE0": 0.39}, "r²SCAN_lowest_sites": {"cell 1": {"from_its_crystal_eV": 3.61, "charge_correction_in_that_eV": 0.27, "film's_bonds_changed": {"broken": {"Si–O": 1}}, "neighbours_Å": "O 1.88, Si 2.19, O 2.48", "guest's_Bader_charge_e": 0.47, "cell's_moment_μB": 3.0, "guest's_Hirshfeld_moment_μB": 2.95, "highest_filled_level": {"over_the_film's_valence_edge_eV": 4.7, "share_on_the_guest": 0.78}, "lowest_empty_level": {"over_the_film's_valence_edge_eV": 6.24, "share_on_the_guest": 0.42}, "atoms_within_3.6_Å_of_the_guest_xyz": "O 1.64 0.81 0.43; Si -1.31 -0.30 1.73; O -1.01 1.40 -1.79; Si 2.22 0.46 1.87; O -2.24 2.43 0.23; Si -1.38 2.84 -1.07; O -0.90 -1.49 2.88; O 1.20 0.37 3.16; O -2.95 -0.60 1.73; C -1.49 1.37 2.90; Si -1.82 0.65 -3.00; O 0.00 3.53 -0.59"}, "cell 2": {"from_its_crystal_eV": 4.08, "charge_correction_in_that_eV": 0.29, "film's_bonds_changed": {"broken": {"Si–O": 1}}, "neighbours_Å": "O 1.84, Si 2.23", "guest's_Bader_charge_e": 0.45, "cell's_moment_μB": 3.0, "guest's_Hirshfeld_moment_μB": 2.96, "highest_filled_level": {"over_the_film's_valence_edge_eV": 4.45, "share_on_the_guest": 0.81}, "atoms_within_3.6_Å_of_the_guest_xyz": "O -0.43 1.29 1.24; Si -0.21 -0.08 -2.22; Si -1.60 2.16 0.65; O 1.35 -0.33 -2.89; O -1.47 2.81 -0.86; O 2.16 2.26 -1.11; O -3.04 1.37 0.67; C -1.26 -1.48 -3.00"}, "cell 3": {"from_its_crystal_eV": 2.99, "charge_correction_in_that_eV": 0.27, "film's_bonds_changed": {"broken": {"Si–C": 2}}, "neighbours_Å": "O 2.08, C 2.11, C 2.16, O 2.27", "guest's_Bader_charge_e": 0.86, "cell's_moment_μB": 3.0, "guest's_Hirshfeld_moment_μB": 3.01, "highest_filled_level": {"over_the_film's_valence_edge_eV": 4.06, "share_on_the_guest": 0.84}, "lowest_empty_level": {"over_the_film's_valence_edge_eV": 5.59, "share_on_the_guest": 0.68}, "atoms_within_3.6_Å_of_the_guest_xyz": "O 1.70 -0.80 0.90; C 0.34 2.08 0.08; C -2.09 -0.10 -0.53; O -0.56 -2.20 0.04; Si 0.60 -0.72 2.36; Si -0.08 1.97 1.86; Si -2.18 -1.80 0.01; O 0.75 0.88 2.76; O -1.68 1.53 1.96; Si -2.67 1.20 0.67; Si -0.91 2.72 -1.06; Si -2.05 0.40 -2.28; O -1.09 1.74 -2.39; Si 2.27 -2.19 0.31; O 1.94 -2.49 -1.25; Si 1.98 2.80 -0.08"}}}, "0": {"mean_from_its_crystal_eV": {"r²SCAN": 2.09, "r²SCAN+rVV10": 2.08, "PBEsol": 2.97}, "mean_from_the_free_atom_eV": {"r²SCAN": -2.53, "r²SCAN+rVV10": -2.8, "PBEsol": -2.68, "HSE06": -2.02, "DD-PBE0": -1.93}, "r²SCAN_lowest_sites": {"cell 1": {"from_its_crystal_eV": 2.07, "film's_bonds_changed": {"broken": {"Si–O": 1}}, "neighbours_Å": "O 1.81, O 2.16, Si 2.39", "guest's_Bader_charge_e": 0.97, "cell's_moment_μB": 4.0, "guest's_Hirshfeld_moment_μB": 3.6, "highest_filled_level": {"over_the_film's_valence_edge_eV": 1.96, "share_on_the_guest": 0.92}, "lowest_empty_level": {"over_the_film's_valence_edge_eV": 4.0, "share_on_the_guest": 0.82}, "atoms_within_3.6_Å_of_the_guest_xyz": "O 1.62 0.50 0.65; O -0.91 1.12 -1.61; Si -1.26 -0.46 1.98; O -2.11 2.14 0.39; Si -1.31 2.63 -0.92; Si 2.31 0.20 2.07; O 0.10 3.26 -0.43; Si -1.74 0.40 -2.86; O -2.85 -0.75 1.73; O 1.25 0.12 3.31; O -0.85 -1.71 3.00; C -1.40 1.15 3.07"}, "cell 2": {"from_its_crystal_eV": 2.79, "film's_bonds_changed": {"broken": {"Si–O": 1}}, "neighbours_Å": "O 1.81, O 2.17, Si 2.37", "guest's_Bader_charge_e": 1.03, "cell's_moment_μB": 4.0, "guest's_Hirshfeld_moment_μB": 3.56, "highest_filled_level": {"over_the_film's_valence_edge_eV": 1.99, "share_on_the_guest": 0.35}, "lowest_empty_level": {"over_the_film's_valence_edge_eV": 3.93, "share_on_the_guest": 0.83}, "atoms_within_3.6_Å_of_the_guest_xyz": "O -1.14 0.52 1.30; O 1.34 1.50 -0.82; Si -0.99 -0.72 -2.03; O 0.58 -1.02 -2.62; Si -2.39 1.43 0.88; O -2.24 2.06 -0.62; Si 0.75 3.07 -0.98; Si 2.43 1.10 -2.05; O -0.09 3.47 0.30; O 3.06 -0.33 -1.71"}, "cell 3": {"from_its_crystal_eV": 1.42, "film's_bonds_changed": {"broken": {"Si–C": 2}}, "neighbours_Å": "C 2.07, O 2.12, C 2.14, O 2.23", "guest's_Bader_charge_e": 1.19, "cell's_moment_μB": 4.0, "guest's_Hirshfeld_moment_μB": 3.52, "highest_filled_level": {"over_the_film's_valence_edge_eV": 1.89, "share_on_the_guest": 0.88}, "lowest_empty_level": {"over_the_film's_valence_edge_eV": 3.57, "share_on_the_guest": 0.81}, "atoms_within_3.6_Å_of_the_guest_xyz": "C 0.29 2.03 0.28; O 1.68 -0.75 1.04; C -2.12 -0.10 -0.33; O -0.59 -2.10 0.42; Si -0.15 1.91 2.06; Si -2.23 -1.79 0.26; Si -2.11 0.40 -2.09; O -1.15 1.75 -2.18; Si -0.98 2.73 -0.86; O 0.68 0.74 2.88; Si -2.73 1.19 0.87; O -1.72 1.43 2.16; Si 2.26 -2.22 0.53; O 1.89 -2.49 -1.01; Si 1.99 -0.18 2.67; Si 1.93 2.79 0.15; O -1.48 -0.80 -3.09"}}}, "+1": {"mean_from_its_crystal_eV": {"r²SCAN": 2.64, "r²SCAN+rVV10": 2.6, "PBEsol": 3.25}, "mean_from_the_free_atom_eV": {"r²SCAN": -1.99, "r²SCAN+rVV10": -2.29, "PBEsol": -2.41, "HSE06": -1.55, "DD-PBE0": -1.43}, "r²SCAN_lowest_sites": {"cell 1": {"from_its_crystal_eV": 2.8, "charge_correction_in_that_eV": 0.37, "film's_bonds_changed": "none", "neighbours_Å": "O 2.09, O 2.10, O 2.16, O 2.23", "guest's_Bader_charge_e": 0.92, "cell's_moment_μB": 3.0, "guest's_Hirshfeld_moment_μB": 2.92, "highest_filled_level": {"over_the_film's_valence_edge_eV": 2.85, "share_on_the_guest": 0.88}, "atoms_within_3.6_Å_of_the_guest_xyz": "O -2.01 0.53 -0.21; O -0.31 -2.07 -0.13; O 0.78 0.32 1.99; O 0.72 1.96 -0.79; Si 0.15 -2.69 1.34; Si -0.51 -0.08 2.98; Si -2.86 -0.32 0.95; Si 2.41 0.59 2.05; Si -1.76 -2.76 -0.61; Si 2.20 2.49 -0.32; O 2.67 1.74 0.99; O -1.41 2.08 -2.23; O -2.20 -1.80 -1.84; Si -2.70 1.54 -1.36; C -2.29 0.42 2.50; Si -0.17 3.01 -1.74; O 1.71 -2.89 1.21; O 3.14 -0.74 1.53"}, "cell 2": {"from_its_crystal_eV": 2.96, "charge_correction_in_that_eV": 0.36, "film's_bonds_changed": "none", "neighbours_Å": "O 1.92, O 2.07, O 2.15", "guest's_Bader_charge_e": 0.86, "cell's_moment_μB": 3.0, "guest's_Hirshfeld_moment_μB": 2.95, "highest_filled_level": {"over_the_film's_valence_edge_eV": 1.72, "share_on_the_guest": 0.82}, "lowest_empty_level": {"over_the_film's_valence_edge_eV": 3.82, "share_on_the_guest": 0.8}, "atoms_within_3.6_Å_of_the_guest_xyz": "O 1.40 0.93 0.93; O -2.07 -0.09 -0.08; O -0.58 -2.07 -0.12; Si -2.16 -1.76 0.29; Si 0.59 1.50 2.30; Si 2.97 0.43 1.34; Si -3.14 1.13 0.49; Si 0.19 -3.30 0.72; C -0.41 0.38 3.41; O -0.11 2.89 1.89; O 3.49 -0.07 -0.10; Si -0.84 -1.43 3.13"}, "cell 3": {"from_its_crystal_eV": 2.16, "charge_correction_in_that_eV": 0.28, "film's_bonds_changed": {"broken": {"Si–O": 2, "Si–C": 1}, "made": {"Si–O": 2}}, "neighbours_Å": "O 1.84, O 2.20, Si 2.33, O 2.33", "guest's_Bader_charge_e": 0.95, "cell's_moment_μB": 3.0, "guest's_Hirshfeld_moment_μB": 3.06, "highest_filled_level": {"over_the_film's_valence_edge_eV": 1.41, "share_on_the_guest": 0.81}, "lowest_empty_level": {"over_the_film's_valence_edge_eV": 3.27, "share_on_the_guest": 0.84}, "atoms_within_3.6_Å_of_the_guest_xyz": "O 1.65 -0.53 -0.59; O -0.87 1.78 -0.96; Si -1.12 -0.80 -1.88; O -0.50 -1.65 1.57; O -2.16 0.20 1.68; Si 2.36 0.12 -1.87; C -2.72 -0.32 -1.29; O 1.52 1.50 -2.15; Si -0.03 1.87 -2.46; Si -2.53 1.43 -1.09; Si -2.07 -1.38 1.88; O -0.68 -2.32 -2.21; Si 0.33 -3.07 1.36; O 1.87 -2.61 1.16; C -0.63 0.28 -3.34"}}}, "+2": {"mean_from_its_crystal_eV": {"r²SCAN": 3.56, "r²SCAN+rVV10": 3.49, "PBEsol": 4.26}, "mean_from_the_free_atom_eV": {"r²SCAN": -1.07, "r²SCAN+rVV10": -1.39, "PBEsol": -1.39, "HSE06": -1.1, "DD-PBE0": -1.3}, "r²SCAN_lowest_sites": {"cell 1": {"from_its_crystal_eV": 3.7, "charge_correction_in_that_eV": 1.42, "film's_bonds_changed": "none", "neighbours_Å": "O 2.02, O 2.06, O 2.06, O 2.14", "guest's_Bader_charge_e": 1.5, "cell's_moment_μB": 4.0, "guest's_Hirshfeld_moment_μB": 3.68, "highest_filled_level": {"over_the_film's_valence_edge_eV": -0.78, "share_on_the_guest": 0.9}, "lowest_empty_level": {"over_the_film's_valence_edge_eV": 0.6, "share_on_the_guest": 0.9}, "atoms_within_3.6_Å_of_the_guest_xyz": "O -1.98 0.40 -0.02; O 0.74 1.81 -0.63; O -0.30 -2.03 0.13; O 0.69 0.16 2.02; O -1.37 1.93 -2.03; Si -2.89 -0.44 1.15; Si 0.18 -2.80 1.56; Si -0.51 -0.20 3.17; Si 2.37 0.44 2.19; Si 2.24 2.39 -0.15; Si -2.70 1.43 -1.18; O -2.15 -1.88 -1.64; O 2.64 1.62 1.17; Si -0.16 2.92 -1.57; Si -1.73 -2.85 -0.40; C -2.27 0.31 2.67"}, "cell 2": {"from_its_crystal_eV": 4.13, "charge_correction_in_that_eV": 1.34, "film's_bonds_changed": "none", "neighbours_Å": "O 2.04, O 2.07, O 2.21, O 2.29, O 2.42", "guest's_Bader_charge_e": 1.5, "cell's_moment_μB": 4.0, "guest's_Hirshfeld_moment_μB": 3.69, "highest_filled_level": {"over_the_film's_valence_edge_eV": -1.03, "share_on_the_guest": 0.9}, "lowest_empty_level": {"over_the_film's_valence_edge_eV": 0.71, "share_on_the_guest": 0.9}, "atoms_within_3.6_Å_of_the_guest_xyz": "O -1.04 -0.98 -1.46; O 1.41 -0.62 1.38; O 0.09 2.01 -0.92; O 1.51 -1.47 -0.89; O -0.70 -2.21 0.69; Si 2.50 -1.38 0.39; Si -1.12 -2.56 -0.86; O 0.51 1.36 2.61; Si 1.70 1.99 -1.48; O 1.99 0.58 -2.23; O 2.45 1.99 -0.04; Si 1.77 0.36 2.70; Si -0.85 -0.69 -3.13; O -0.76 0.91 -3.24; Si -0.99 3.36 -0.82"}, "cell 3": {"from_its_crystal_eV": 2.84, "charge_correction_in_that_eV": 1.36, "film's_bonds_changed": {"broken": {"Si–O": 1}, "made": {"Si–O": 1}}, "neighbours_Å": "O 1.89, O 2.11, O 2.16, O 2.24", "guest's_Bader_charge_e": 1.48, "cell's_moment_μB": 4.0, "guest's_Hirshfeld_moment_μB": 3.67, "highest_filled_level": {"over_the_film's_valence_edge_eV": -0.37, "share_on_the_guest": 0.94}, "lowest_empty_level": {"over_the_film's_valence_edge_eV": 1.47, "share_on_the_guest": 0.87}, "atoms_within_3.6_Å_of_the_guest_xyz": "O 1.34 -0.04 -1.33; O -0.78 -0.34 1.94; O -0.19 2.12 -0.38; O -2.13 0.65 -0.28; Si -1.83 2.17 -0.83; Si 1.20 2.98 -0.37; O -1.20 -2.83 1.16; Si -1.80 -1.70 2.22; Si 2.68 0.56 -1.95; Si -3.43 -0.38 0.01; Si -0.74 0.70 3.33; O -2.96 -1.60 -0.94; O -0.17 2.13 2.81"}}}}, "charges_with_no_value": {"+3": "In r²SCAN a hole lies in the film, or in a new bond between its anions, in most or all of the cells."}, "run_times": ["the guest's starting places, by geometry alone, 3 runs: 9 to 10 s each on 4 vCPUs (AMD EPYC 9755).", "relaxations with a learned potential, and not DFT, 30 runs (117 atoms): 5 to 26 s each on one shared H100.", "relaxations at each charge, in r²SCAN at the searches' cutoff, in our DFT code, 3 runs (117 atoms): 315 to 410 s each on one H100.", "single points in r²SCAN, then r²SCAN+rVV10, then PBEsol, with the search for lower states, in our DFT code, 15 runs (116 to 117 atoms): 46 to 628 s each on 8 vCPUs (AMD EPYC, AMD EPYC 9755).", "single points in HSE06, then DD-PBE0, with the search for lower states, in our DFT code, 3 runs (116 atoms): 15 to 24 s each on one H200.", "single points in HSE06, then DD-PBE0, with the search for lower states, in our DFT code, 12 runs (117 atoms): 35 to 65 s each on one H100.", "relaxations of the film with the guest taken out, in r²SCAN at the searches' cutoff, in our DFT code, 3 runs (116 atoms): 305 to 380 s each on 4 vCPUs (AMD EPYC 9755).", "single points in r²SCAN, with the search for lower states, in our DFT code (116 atoms): 361 s on 8 vCPUs (AMD EPYC 9755).", "the free atom in r²SCAN, in our DFT code (1 atoms): 56 s on 8 vCPUs (AMD EPYC).", "the free atom in r²SCAN+rVV10, in our DFT code (1 atoms): 90 s on 8 vCPUs (AMD EPYC).", "the free atom in PBEsol, in our DFT code (1 atoms): 75 s on 8 vCPUs (AMD EPYC).", "the free atom in HSE06, in our DFT code (1 atoms): 60 s on 8 vCPUs (AMD EPYC).", "the free atom in DD-PBE0, in our DFT code (1 atoms): 199 s on 8 vCPUs (AMD EPYC 9755).", "the guest's own crystal, relaxed in r²SCAN, in our DFT code (1 atoms): 8 s on 8 vCPUs (AMD EPYC).", "the guest's own crystal, relaxed in r²SCAN+rVV10, in our DFT code (1 atoms): 10 s on 8 vCPUs (AMD EPYC).", "the guest's own crystal, relaxed in PBEsol, in our DFT code (1 atoms): 7 s on 8 vCPUs (AMD EPYC)."]}